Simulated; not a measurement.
{"formula": "CsBe2GaF8", "space_group": "R-3m", "property": "effective masses", "method": {"name": "r²SCAN without spin–orbit coupling or phonons, as the bare bands' conductivity masses, averaged over each edge's carriers at 300 K", "program": "The DFT code and BoltzTraP2 26.3.1", "known_error": "We have no test on bands as narrow as its holes', whose masses depend strongly on the functional, and whose real carriers often hop as small polarons, while in our tests the electrons' masses of 12 semiconductors were 8% off HSE06's."}, "notes": ["A carrier's mass is the harmonic mean over directions.", "The distance to the next band is the least at one k-point, among the states within 0.1 eV of the edge.", "Coordinates of k are in the reciprocal axes of the conventional cell.", "The remaining notes are on the crystal's structure and ground state.", "The gap of a halide in r²SCAN is typically 25 to 35% too narrow, by our tests."], "values": {"electron_mass_mₑ": 0.7, "electron_masses_by_direction_mₑ": {"in the ab plane": 0.7, "along c": 0.71}, "electron_density_of_states_mass_mₑ": 0.69, "effective_density_of_conduction_states_at_300_K_per_cm3": 1.4e+19, "conduction_bottom_at": "Γ", "distance_to_the_next_conduction_band_eV": 2.33, "hole_mass_mₑ": 5.8, "hole_masses_by_direction_mₑ": {"in the ab plane": 6.2, "along c": 5.1}, "hole_density_of_states_mass_mₑ": 11, "effective_density_of_valence_states_at_300_K_per_cm3": 8.9e+20, "valence_top_at": "zone-boundary point k = (0, 0, 1.5)", "distance_to_the_next_valence_band_eV": 0.0}, "structure": {"cell": {"a": 5.16, "c": 24.427}, "sites": [["Cs", "3a", 0, 0, 0], ["Be", "6c", 0, 0, 0.2353], ["Ga", "3b", 0, 0, 0.5], ["F", "6c", 0, 0, 0.2959], ["F", "18h", 0.1637, 0.8363, 0.2121]], "relaxed_in": "r²SCAN", "starting_structure": "a calculated one from the Alexandria database"}, "ground_state": {"method": "r²SCAN", "program": "dft", "energy_above_hull_meV_per_atom": 25, "magnetic_order": "none"}, "notes_on_the_results": {"notes": ["Two bands meet at the valence top, to within 5 meV."]}, "run_times": {"this_property": ["r²SCAN single point with band energies (12 atoms, 49 k-points, bands at 35 k-points): 15 s on 4 vCPUs (Intel Xeon).", "r²SCAN single point with band energies, 4 runs (12 atoms, 49 k-points): from 8 s (bands at 169 k-points) to 13 s (bands at 320 k-points) on 16 vCPUs (Intel Xeon), summing to 41 s.", "BoltzTraP2, band interpolation and Boltzmann transport (12 atoms, 5 bands, 380 irreducible k-points): 5 s on 4 vCPUs (Intel Xeon).", "Together these used 12 vCPU-minutes."]}}